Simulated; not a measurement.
{"formula": "Cs3YAc2Se6", "space_group": "C2/m", "property": "relaxed structure and formation energy", "method": {"name": "r²SCAN+rVV10", "program": "dft", "known_error": "On compounds with a large volume per atom in our tests, it missed measured formation enthalpies by 0.06 eV per atom and volumes by 1.7% on average."}, "notes": ["A learned potential took the relaxation's first steps, and DFT finished it. No distortion of lower symmetry was looked for, except any that an order of spins or orbitals brings, so the crystal may be unstable against one.", "The values with spin–orbit coupling rest on a further run, with no atom moved. All the others leave it out.", "The hull is built from a list of measured and predicted phases of these elements, in the same method. Most of those were relaxed by a learned potential and then loosely by DFT, which in a few left the potential's cell as it was.", "In our tests the cohesive energies of 22 transition metals missed by 0.4 eV per atom on average, and a compound carries its elements' errors in proportion.", "A label such as Cs1 counts that element's sites, in the structure's order.", "The formation energy is relative to bcc Cs, hcp Y (ferromagnetic in r²SCAN+rVV10, unlike the real metal; the moments lower that metal by about 40 meV per Y atom), fcc Ac and trigonal Se.", "Our list of phases has no other structure of this formula, so none was compared.", "Actinium has no stable isotope, so this crystal is radioactive.", "The gap in r²SCAN+rVV10 is typically 20 to 30% too narrow, by our tests.", "With spin–orbit coupling a gap in r²SCAN+rVV10 is usually too narrow, so it needn't be nearer the real one than the gap without."], "values": {"formation_energy_eV_per_atom": -2.071, "energy_above_hull_meV_per_atom": 13, "cohesive_energy_eV_per_atom": 4.62, "band_gap_eV": 2.52, "gap_is_direct": false, "least_direct_gap_eV": 2.69, "density_g_per_cm3": 5.43, "volume_Å3_per_atom": 36.1, "magnetic_order": "none", "formation_energy_with_spin_orbit_eV_per_atom": -2.069, "band_gap_with_spin_orbit_eV": 2.37, "least_direct_gap_with_spin_orbit_eV": 2.58, "dimensions_of_bonding": 3, "is_polar": false, "nearest_neighbours_Å": {"Y–Se": 2.92, "Ac–Se": 3.11, "Cs–Se": 3.58}, "neighbours": {"Cs1": "6 Se (4 at 3.58 and 2 at 3.73 Å) [CsSe₆ octahedron, angles 72 to 108°]", "Cs2": "6 Se (2 at 3.58, 2 at 3.60 and 2 at 3.71 Å) [CsSe₆ octahedron, angles 72 to 105°]", "Y": "6 Se (4 at 2.92 and 2 at 2.93 Å) [YSe₆ octahedron]", "Ac": "6 Se (4 at 3.11 and 2 at 3.12 Å) [AcSe₆ octahedron, angles 81 to 95°]", "Se1": "1 Y at 2.93 Å, 2 Ac at 3.12 Å and 3 Cs (2 at 3.60 and 1 at 3.73 Å)", "Se2": "1 Y at 2.92 Å, 2 Ac at 3.11 Å and 3 Cs (2 at 3.58 and 1 at 3.71 Å)"}, "lowest_mixture_of_other_formulas": [{"formula": "CsAcSe2", "space_group": "R-3m", "share_of_atoms": 0.667, "formation_energy_eV_per_atom": -2.103, "structure_is_from": "Alexandria"}, {"formula": "CsYSe2", "space_group": "R-3m", "share_of_atoms": 0.333, "formation_energy_eV_per_atom": -2.045, "structure_is_by_analogy": true}], "energy_above_that_mixture_meV_per_atom": 13}, "structure": {"cell": {"a": 7.745, "b": 13.41, "c": 8.732, "beta": 107.22}, "sites": [["Cs", "2a", 0, 0, 0], ["Cs", "4g", 0, 0.3299, 0], ["Y", "2d", 0, 0.5, 0.5], ["Ac", "4h", 0, 0.1663, 0.5], ["Se", "4i", 0.2511, 0, 0.6957], ["Se", "8j", 0.2218, 0.3428, 0.6939]], "relaxed_in": "r²SCAN+rVV10", "before_relaxation": {"source": "a calculated one from the Alexandria database", "space_group": "C2/m", "cell": {"a": 7.827, "b": 13.554, "c": 8.816, "beta": 107.24}, "sites": [["Cs", "2a", 0, 0, 0], ["Cs", "4g", 0, 0.3314, 0], ["Y", "2d", 0, 0.5, 0.5], ["Ac", "4h", 0, 0.1665, 0.5], ["Se", "4i", 0.2493, 0, 0.6929], ["Se", "8j", 0.2217, 0.3424, 0.692]]}}, "notes_on_the_results": {"notes": ["Through its 6 Se, Y shares edges with 6 Ac. Through its 6 Se, Ac shares edges with 3 Y and 3 Ac. That count leaves out Cs.", "No moments survive from a start with parallel spins.", "The band gap is indirect, from Γ to the zone-boundary point k = (0, 1, 0). The least direct gap lies at a point near k = (0.52, 0.36, −0.48). Here k is in the reciprocal axes of the conventional cell."]}, "run_times": {"relaxation_and_ground_state": ["The learned potential PET-MAD, first guess at the structure, which DFT may not use (12 atoms): 14 s on 4 vCPUs (AMD EPYC).", "r²SCAN+rVV10 single point, 2 runs (12 atoms): 47 s (18 k-points) and 2.3 min (3×3×3 k-mesh, spin-polarised) on 4 vCPUs (Intel Xeon).", "r²SCAN+rVV10 relaxation, 2 runs (12 atoms): 58 s (100 k-points, 2 steps) and 1.8 min (3×3×3 k-mesh, 8 steps) on 16 vCPUs (Intel Xeon).", "r²SCAN+rVV10 single point with band energies, 3 runs (12 atoms, 3×3×3 k-mesh): from 22 s (bands at 45 k-points) to 31 s (bands at 81 k-points) on 16 vCPUs (Intel Xeon), summing to 78 s.", "r²SCAN+rVV10+SOC single point with band energies, 2 runs (12 atoms, 18 k-points): 2.0 min (bands at 12 k-points) and 20 min (with a search for the band edges over many further k-points) on 16 vCPUs (Intel Xeon).", "Together these used 7.0 vCPU-hours."]}}